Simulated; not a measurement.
{"subject": "Diffusion of one Sb adatom on Ge(100)-(2×1), with one H on each dimer atom", "series": ["Adatoms on Ge(100)-(2×1), with one H on each dimer atom, in which the adatom changes"], "substrate": "The cell has Ge₅₆H₂₄ and one adatom, in 11.31 × 11.31 Å at 90°, and is 26.2 Å high. The slab was cut from the bulk crystal, with 7 atomic layers and an H-capped back. The lowest 2 layers and their H are held. Its lattice constants are r²SCAN+rVV10's. The clean slab was relaxed in each semilocal method, also from one random shake, which found nothing lower by over 0.02 eV.", "method": {"r²SCAN+rVV10": "Plane-wave PAW in the DFT code, with a cutoff of 510 eV (the middle of a smooth one), 2 × 2 k-points shifted off Γ, Gaussian smearing of 0.01 eV extrapolated to zero, and a dipole correction. Spin is collinear, with a free moment. Each site and saddle is converged to 0.03 eV/Å on DFT's own forces, and each saddle's DFT curvature along its path is negative or nearly zero, unless a doubt says otherwise. Forces had an SCF tolerance of 1e-6 eV an atom, which is looser than the default. Each energy had the default, and the program's search for lower electronic states.", "rev-vdW-DF2": "Converged in the same way in the same cell, with a cutoff of 510 eV. Its points began at r²SCAN+rVV10's, and it had no search of its own for other sites or paths.", "PBEsol": "Converged in the same way in the same cell, with a cutoff of 510 eV. Its points began at r²SCAN+rVV10's, and it had no search of its own for other sites or paths.", "HSE06+D3(BJ)": "Single points on r²SCAN+rVV10's structures, at 510 eV, with the search for lower electronic states. D3 has its published weights, under which its coefficients can jump along a path, so the barriers are HSE06's without it. Only each route's highest saddle was repeated.", "search": "The learned potential PET-MAD-S v1.6.0, corrected to this case's 307 r²SCAN+rVV10 points, proposed the structures. From 16 unlike places it found 20 sites and traced 141 paths between sites. Exchange with the surface's atoms isn't covered. Every energy here is DFT's, but which sites a saddle joins, and the stability of each point in other directions, rest on that corrected potential. Two uncorrected potentials also relaxed starts on and between the surface's caps. DFT tried 3 proposals of theirs, which gave no site under the lowest until then. Routes that stop at a minimum beneath the surface weren't sought.", "left_out": "The energies have no zero-point or thermal part, and no spin–orbit coupling. The cell is neutral, and the surface has no defects but those named."}, "known_errors": ["Against 87 measured barriers on flat faces, mostly of metals, r²SCAN+rVV10's median error is 26% (0.08 eV), more often too high than too low, which misses our mark of 20%. Between cases that share an adatom or a substrate and differ by over 0.1 eV, it has the right order in 169 of 186 pairs, with a mean error of 47% of the mean difference. The measurements have errors too, and those of different laboratories sometimes differ severalfold. Only 9 of them aren't on metals (Ge(001), Si(001), TiO2(110), graphene), and there the median error is 31% (0.09 eV), or 26% in PBEsol.", "Against 26 measured adsorption energies of metal atoms, nearly all on metals, r²SCAN+rVV10's median error is 26% (0.53 eV; always guessing the measured median gives 15%), and it binds too strongly in 21. That misses our mark of 10%.", "A harder search from other starts, begun on another potential, was made for 19 random cases of this sort (4 slower ones, on the less symmetric faces above all, had not ended, and may do worse). It changed 1 of 18 barriers by over 0.03 eV (+0.12 eV), and 3 more had a value in only one of the searches. Rearranged structures are only met by chance, and it met one over 0.1 eV below the usual search's lowest in 4 of those cases. In one its lowest site was 0.1 eV (3%) lower.", "Thicker or wider slabs of this sort weren't tried with an adatom."], "meanings": "An adsorption energy is from the clean slab and the free atom, and is negative where the atom binds. A barrier for hopping is the highest saddle on the lowest route that was found from the adatom's lowest site to a copy of it, less that site's energy. A structure counts as rearranged, and not as a site, if an atom of the slab has left its place, or if the adatom lies over 2 Å below where it would touch the slab from above (by covalent radii). Hydrogen isn't counted in that height, and at a site the hydrogens may have turned, and one may have left its atom, by up to 4.2 Å.", "doubts": ["Some of these results are doubtful; see the notes after them."], "energies_eV": {"barrier for hopping, in the easiest direction": {"r²SCAN+rVV10": 1.426, "PBEsol": 1.029, "HSE06": 1.381}, "adsorption energy": {"r²SCAN+rVV10": -2.189, "rev-vdW-DF2": -2.263, "PBEsol": -2.266, "HSE06+D3(BJ)": -2.336}, "adsorption energy in a structure with a surface bond to H opened": {"r²SCAN+rVV10": -1.639, "rev-vdW-DF2": -1.781, "PBEsol": -1.799}}, "not_found": ["rev-vdW-DF2 lacks a value where it didn't converge on such a point near the leading method's.", "r²SCAN+rVV10 has no barrier for hopping in any other direction, as its search was stopped before it had converged both the site and the saddle."], "agreement_between_methods": ["The barrier for hopping spans 0.397 eV among these 3 methods, or 31% of their mean size.", "The adsorption energy spans 0.147 eV among these 4 methods, or 6% of their mean size.", "The adsorption energy in a structure with a surface bond to H opened spans 0.160 eV among these 3 methods, or 9% of their mean size.", "They agree on the sign of each energy that more than one of them gives."], "rates_per_second": {"about": "At 25, 100, 250 and 400 °C, for crossing one copy of that saddle from the site that its barrier counts from, by transition-state theory with no tunnelling or recrossing. The prefactors haven't been checked against measurements, and an error of 0.1 eV in a barrier changes a rate 49-fold at 25 °C and 5.6-fold at 400 °C.", "hopping, in the easiest direction": {"prefactor": "6.2e12, 7.8e12, 1.1e13, 1.4e13 (assumed to be kT/h, so these rates may be tenfold off or more)", "r²SCAN+rVV10": "4.9e-12, 4.3e-7, 2.0e-1, 3.0e2", "PBEsol": "2.5e-5, 9.8e-2, 1.3e3, 2.8e5", "HSE06": "2.8e-11, 1.7e-6, 5.4e-1, 6.4e2", "fastest_over_slowest": "5.1e6, 2.3e5, 6.7e3, 9.4e2"}}, "routes_in_r²SCAN+rVV10": {"barrier for hopping, in the easiest direction": "The route runs across the dimer rows. On the corrected potential the route has 11 moves, of 0.7, 2.1, 1.3, 0.1, 0.2, 3.2, 0.2, 0.1, 1.3, 2.1 and 0.7 Å, and advances by (5.6, -5.7) Å. A move of under 0.3 Å is the surface's own rearrangement, such as a dimer's flip. At its highest saddle it is mostly the surface's atoms that move."}, "sites_and_saddles_in_r²SCAN+rVV10": {"lowest site": {"nearest_neighbours_A": "2 Ge at 2.61", "height_over_the_clean_slab's_outermost_atom_A": 0.47, "most_displaced_atom_of_the_slab": "H, by 1.55 Å, with its neighbours 1 Ge at 1.54 Å", "adatom's_Bader_charge_e": 0.07, "adatom's_Hirshfeld_moment_muB": 0.76, "cell's_moment_muB": 1.0, "highest_filled_and_lowest_empty_level_at_the_sampled_k_points_from_the_vacuum_eV": {"r²SCAN+rVV10": [-4.94, -4.21], "HSE06+D3(BJ)": [-5.11, -4.01]}, "atoms_around_the_adatom_A": "Sb 0.00 0.00 0.00; Ge 1.36 -1.36 -1.77; Ge -1.36 1.36 -1.77; H 2.29 -2.30 -0.98; H -2.30 2.29 -0.98; Ge 2.78 0.05 -3.17; Ge 0.05 2.78 -3.17; Ge -0.06 -2.78 -3.17; Ge -2.78 -0.06 -3.17"}, "saddle of the hop in the easiest direction": {"energy_over_the_lowest_site_eV": 1.426, "nearest_neighbours_A": "1 H at 1.72, 1 Ge at 2.68, 1 Ge at 2.74", "height_over_the_clean_slab's_outermost_atom_A": 0.79, "most_displaced_atom_of_the_slab": "H, by 2.44 Å, with its neighbours 1 Sb at 1.72 Å", "adatom's_Bader_charge_e": 0.37, "adatom's_Hirshfeld_moment_muB": 0.12, "cell's_moment_muB": 1.0, "highest_filled_and_lowest_empty_level_at_the_sampled_k_points_from_the_vacuum_eV": {"r²SCAN+rVV10": [-4.43, -3.98], "HSE06+D3(BJ)": [-4.5, -3.81]}, "adatom's_rough_share_of_the_motion_along_the_path": 0.0, "atoms_around_the_adatom_A": "Sb 0.00 0.00 0.00; H -0.95 1.24 0.71; Ge 0.51 1.40 -2.22; Ge -1.93 -0.89 -1.73; Ge -0.42 -0.39 -3.60; H -2.39 -2.44 -1.92; H -1.59 3.58 -0.83; Ge -1.19 3.22 -2.27"}, "other site 1": {"energy_over_the_lowest_site_eV": 1.893, "nearest_neighbours_A": "1 H at 1.72, 1 H at 1.85, 1 Ge at 2.72, 1 Ge at 2.91", "height_over_the_clean_slab's_outermost_atom_A": 0.36, "most_displaced_atom_of_the_slab": "H, by 2.32 Å, with its neighbours 1 Sb at 1.72 Å", "adatom's_Bader_charge_e": 0.54, "adatom's_Hirshfeld_moment_muB": 0.0, "atoms_around_the_adatom_A": "Sb 0.00 0.00 0.00; H -1.21 -1.13 0.45; H -0.89 0.16 -1.62; Ge 1.48 -1.81 -1.40; Ge -1.98 1.61 -1.41; Ge 2.40 -0.08 -2.98; Ge -0.33 2.68 -3.01; Ge -0.26 -2.74 -2.97; H 3.78 1.57 -0.36"}, "structure with a surface bond to H opened": {"found": "Apart from the search, by a relaxation that began with the atom inside such a bond. Here one Ge–H bond has gone from 1.54 to 3.13 Å, with that H 1.72 Å from the adatom. Any other method relaxed this structure.", "nearest_neighbours_A": "1 H at 1.72, 1 Ge at 2.61", "height_over_the_clean_slab's_outermost_atom_A": 0.97, "most_displaced_atom_of_the_slab": "H, by 1.97 Å, with its neighbours 1 Sb at 1.72 Å", "adatom's_Hirshfeld_moment_muB": 0.84, "atoms_around_the_adatom_A": "Sb 0.00 0.00 0.00; H 1.49 0.81 0.28; Ge 0.80 -0.67 -2.39; H -2.69 2.84 -0.96; H -2.37 -3.12 -0.98; Ge -1.03 -1.65 -3.69; H 2.96 -2.82 -0.97"}}, "clean_surface": {"band_edges_on_a_Γ_centred_2x2_mesh_from_the_vacuum_eV": {"r²SCAN+rVV10": [-4.9, -3.54], "HSE06+D3(BJ)": [-5.07, -3.34]}, "the_same_at_the_k_points_of_the_adatom's_runs,_which_can_miss_the_edges": {"r²SCAN+rVV10": [-4.93, -3.54], "HSE06+D3(BJ)": [-5.11, -3.32]}}, "free_atom": {"moment_muB": {"r²SCAN+rVV10": 3.0, "rev-vdW-DF2": 3.0, "PBEsol": 3.0, "HSE06+D3(BJ)": 3.0}}, "notes_on_the_results": {"doubts": ["The search's lowest site opens no bond of the surface's caps. A separate start, with the atom inside one of the surface's bonds to H, ended with one Ge–H bond open, 0.55 eV higher in r²SCAN+rVV10. That is only a local minimum, and other such structures, which can be far lower, weren't sought.", "The search in r²SCAN+rVV10 ended with a site or path that DFT hadn't converged and that might change a barrier.", "In r²SCAN+rVV10 the routes are those of an earlier round of the search. The last round's corrected potential lost one of them, or put its site or top at a point that DFT hadn't converged, within 0.1 eV.", "At the saddle of the hop in the easiest direction one Ge–H bond has gone from 1.54 to 3.28 Å, with that H 1.72 Å from the adatom. So that barrier is of a move that breaks or stretches such a bond, and only the corrected potential says that it's remade afterwards.", "In r²SCAN+rVV10 the other site 1 has partly filled or nearly touching levels, so the energy and moment there may depend on the cell and the k-mesh, and no polaron was sought."]}, "run_times": ["r²SCAN+rVV10 relaxation of a clean slab (80 atoms): 104 s on 16 vCPUs (AMD EPYC).", "search for sites and paths on the learned potential PET-MAD-S v1.6.0 (81 atoms): 287 s on 8 vCPUs (Intel Xeon).", "r²SCAN+rVV10 single points that steer the search in the DFT code, 65 runs (81 atoms): 13 to 29 s each on one H100.", "search for sites and paths on the learned potential PET-MAD-S v1.6.0, corrected to the DFT points so far, 2 runs (81 atoms): 1,443 to 3,105 s each on 8 vCPUs (AMD EPYC, Intel Xeon).", "r²SCAN+rVV10 points that settle a minimum, and its search for lower states, in the DFT code, 4 runs (81 atoms): 44 to 59 s each on one H100.", "r²SCAN+rVV10 points that settle a saddle, and its search for lower states, in the DFT code, 32 runs (81 atoms): 32 to 136 s each on one H100.", "search for sites and paths on the learned potential PET-MAD-S v1.6.0, corrected to the DFT points so far, 15 runs (81 atoms): 1,737 to 10,391 s each on 16 vCPUs (AMD EPYC, Intel Xeon).", "search for sites between the caps, on the learned potential PET-MAD-S v1.6.0 (81 atoms): 109 s on 16 vCPUs (AMD EPYC).", "search for sites between the caps, on the learned potential PET-OMat-S v1.0.0 (81 atoms): 67 s on 16 vCPUs (Intel Xeon).", "r²SCAN+rVV10 single point of a clean slab, with the search for lower states, in the DFT code (80 atoms): 138 s on 16 vCPUs (AMD EPYC).", "r²SCAN+rVV10 states of a free atom in the DFT code (1 atoms): 122 s on 8 vCPUs (AMD EPYC).", "r²SCAN+rVV10 single point of a clean slab, for its band edges, in the DFT code (80 atoms): 9 s on one H200.", "rev-vdW-DF2 relaxation of a clean slab, 2 runs (80 atoms): 44 to 374 s each on 16 vCPUs (AMD EPYC 9755, Intel Xeon 6975P-C).", "rev-vdW-DF2 points that settle a minimum, and its search for lower states, in the DFT code, 2 runs (81 atoms): 28 to 33 s each on one H100.", "PBEsol relaxation of a clean slab, 2 runs (80 atoms): 28 to 129 s each on 16 vCPUs (Intel Xeon).", "PBEsol points that settle a minimum, and its search for lower states, in the DFT code, 2 runs (81 atoms): 27 to 35 s each on one H100.", "rev-vdW-DF2 single point of a clean slab, with the search for lower states, in the DFT code (80 atoms): 160 s on 16 vCPUs (AMD EPYC).", "rev-vdW-DF2 states of a free atom in the DFT code (1 atoms): 109 s on 8 vCPUs (Intel Xeon).", "rev-vdW-DF2 points that settle a saddle, and its search for lower states, in the DFT code, 2 runs (81 atoms): 44 to 144 s each on one H100.", "PBEsol single point of a clean slab, with the search for lower states, in the DFT code (80 atoms): 98 s on 16 vCPUs (Intel Xeon).", "PBEsol states of a free atom in the DFT code (1 atoms): 46 s on 8 vCPUs (Intel Xeon).", "PBEsol points that settle a saddle, and its search for lower states, in the DFT code, 2 runs (81 atoms): 36 to 201 s each on one H100.", "HSE06+D3(BJ) single point of a clean slab, with the search for lower states, in the DFT code (80 atoms): 1,901 s on 32 vCPUs (AMD EPYC 9755).", "HSE06+D3(BJ) states of a free atom in the DFT code (1 atoms): 38 s on 8 vCPUs (Intel Xeon).", "HSE06+D3(BJ) single point of a clean slab, for its band edges, in the DFT code (80 atoms): 112 s on 32 vCPUs (AMD EPYC 9755).", "HSE06+D3(BJ) single points, with the search for lower states, in the DFT code (81 atoms): 94 s on one H100."]}